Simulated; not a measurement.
{"formula": "Cs2Na2ZrTe4", "space_group": "C222", "property": "effective masses", "method": {"name": "r²SCAN+rVV10 without spin–orbit coupling or phonons, as the bare bands' conductivity masses, averaged over each edge's carriers at 300 K", "program": "The DFT code and BoltzTraP2 26.3.1", "known_error": "In our tests against HSE06 with spin–orbit coupling, r²SCAN's mean masses were 8% off for the electrons of 12 semiconductors and 13% off for the holes of nine, which were mostly too light."}, "notes": ["A carrier's mass is the harmonic mean over directions.", "The distance to the next band is the least at one k-point, among the states within 0.1 eV of the edge.", "Spin–orbit coupling on its heavy atoms can change the masses markedly.", "Coordinates of k are in the reciprocal axes of the conventional cell.", "The remaining notes are on the crystal's structure and ground state.", "The gap in r²SCAN+rVV10 is typically 20 to 30% too narrow, by our tests."], "values": {"electron_mass_mₑ": 2.4, "electron_masses_by_direction_mₑ": {"along a": 1.5, "along b": 2.8, "along c": 4.8}, "electron_density_of_states_mass_mₑ": 2.6, "effective_density_of_conduction_states_at_300_K_per_cm3": 1e+20, "conduction_bottom_at": "zone-boundary point k = (0, 0, 0.5)", "distance_to_the_next_conduction_band_eV": 0.01, "hole_mass_mₑ": 1.0, "hole_masses_by_direction_mₑ": {"along b": 0.73, "along a": 1.1, "along c": 1.3}, "hole_density_of_states_mass_mₑ": 0.97, "effective_density_of_valence_states_at_300_K_per_cm3": 2.4e+19, "valence_top_at": "zone-boundary point k = (0, 0, 0.5)", "distance_to_the_next_valence_band_eV": 0.6}, "structure": {"cell": {"a": 7.18, "b": 15.061, "c": 7.098}, "sites": [["Cs", "4k", 0.25, 0.25, 0.2661], ["Na", "2a", 0, 0, 0], ["Na", "2c", 0.5, 0, 0.5], ["Zr", "2b", 0, 0.5, 0], ["Te", "8l", 0.2187, 0.3901, 0.7816]], "relaxed_in": "r²SCAN+rVV10", "starting_structure": "a calculated one, made by putting other elements into a structure from the Materials Project or the Crystallography Open Database and relaxing it with the learned potential PET-OMat"}, "ground_state": {"method": "r²SCAN+rVV10", "program": "dft", "energy_above_hull_meV_per_atom": 32, "magnetic_order": "none"}, "run_times": {"this_property": ["r²SCAN+rVV10 single point with band energies (9 atoms, 36 k-points, bands at 32 k-points): 49 s on 4 vCPUs (Intel Xeon).", "r²SCAN+rVV10 single point with band energies, 4 runs (9 atoms, 36 k-points): from 33 s to 46 s (both of those: bands at 320 k-points) on 16 vCPUs (Intel Xeon), summing to 2.5 min.", "BoltzTraP2, band interpolation and Boltzmann transport (9 atoms, 5 bands, 377 irreducible k-points): 5 s on 4 vCPUs (AMD EPYC).", "Together these used 44 vCPU-minutes."]}}